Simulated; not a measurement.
{"formula": "ZnB12O14(OH)10", "space_group": "P2_1/c", "property": "relaxed structure and ground state", "method": {"name": "LDA", "program": "dft", "in_general": "The crystal is relaxed with density functional theory in a plane-wave PAW code, using LDA, the local density approximation, with spin. DFT starts from a learned potential's guess (PET-MAD or PET-OMat) where that lies near the starting structure, and from the starting structure too where the guess goes far. A few collinear magnetic orders are tried wherever a moment survives, and the relaxation keeps the starting symmetry unless such an order lowers it. All this is at 0 K, for perfectly ordered crystals, without zero-point energy, spin–orbit coupling, a Hubbard U or long-range dispersion forces.", "caveats": ["Its PAW files were made for PBE, and in tests two programs' LDA formation energies typically differed by 0.01 eV per atom, and by 0.02 in oxides."]}, "structure": {"cell": {"a": 11.202, "b": 8.455, "c": 8.538, "beta": 102}, "sites": [["Zn", "2a", 0, 0, 0], ["H", "4e", 0.1861, 0.1113, 0.3426], ["H", "4e", 0.2132, 0.6428, 0.4987], ["H", "4e", 0.2435, 0.6008, 0.0514], ["H", "4e", 0.3285, 0.2241, 0.7086], ["H", "4e", 0.4087, 0.0991, 0.9363], ["B", "4e", 0.0218, 0.2462, 0.7521], ["B", "4e", 0.0877, 0.5205, 0.2037], ["B", "4e", 0.1489, 0.2024, 0.5532], ["B", "4e", 0.2806, 0.0431, 0.1314], ["B", "4e", 0.3341, 0.6173, 0.8789], ["B", "4e", 0.4677, 0.6106, 0.6965], ["O", "4e", 0.0117, 0.0762, 0.7687], ["O", "4e", 0.0503, 0.2149, 0.0989], ["O", "4e", 0.0851, 0.6787, 0.2207], ["O", "4e", 0.1321, 0.2008, 0.3783], ["O", "4e", 0.1628, 0.4582, 0.1124], ["O", "4e", 0.1861, 0.5333, 0.5166], ["O", "4e", 0.2684, 0.2171, 0.1162], ["O", "4e", 0.2704, 0.0048, 0.2958], ["O", "4e", 0.3013, 0.6756, 0.0121], ["O", "4e", 0.3992, 0.0007, 0.104], ["O", "4e", 0.4221, 0.1522, 0.8353], ["O", "4e", 0.4334, 0.8241, 0.3278]], "relaxed_in": "LDA", "starting_structure": "a measured one from the Crystallography Open Database", "before_relaxation": {"space_group": "P2_1/c", "cell": {"a": 11.562, "b": 8.581, "c": 8.677, "beta": 102.61}, "sites": [["Zn", "2a", 0, 0, 0], ["H", "4e", 0.1726, 0.133, 0.361], ["H", "4e", 0.201, 0.619, 0.493], ["H", "4e", 0.2822, 0.594, 0.0649], ["H", "4e", 0.3103, 0.233, 0.683], ["H", "4e", 0.4172, 0.1012, 0.911], ["B", "4e", 0.0218, 0.2497, 0.7535], ["B", "4e", 0.0848, 0.5156, 0.2047], ["B", "4e", 0.147, 0.2046, 0.5599], ["B", "4e", 0.2821, 0.0395, 0.1416], ["B", "4e", 0.3512, 0.5973, 0.8976], ["B", "4e", 0.4724, 0.596, 0.7087], ["O", "4e", 0.0118, 0.0806, 0.7706], ["O", "4e", 0.0515, 0.2113, 0.1034], ["O", "4e", 0.0814, 0.6727, 0.2213], ["O", "4e", 0.1302, 0.2005, 0.3848], ["O", "4e", 0.1601, 0.4531, 0.1195], ["O", "4e", 0.1858, 0.5353, 0.5293], ["O", "4e", 0.2643, 0.2136, 0.1195], ["O", "4e", 0.2756, 0.0048, 0.3054], ["O", "4e", 0.3314, 0.6498, 0.037], ["O", "4e", 0.3965, 0.0004, 0.111], ["O", "4e", 0.4225, 0.1394, 0.8262], ["O", "4e", 0.4498, 0.8497, 0.3487]]}}, "values": {"volume_Å3_per_atom": 8.41, "density_g_per_cm3": 2.47, "formation_energy_eV_per_atom": -2.246, "band_gap_eV": 5.63, "least_direct_gap_eV": 5.63, "magnetic_order": "none"}, "measured": ["The calculation began from the structure of COD 1562654 (Yang et al., Journal of Solid State Chemistry, 2013, doi:10.1016/j.jssc.2013.02.017)."], "notes_on_the_results": {"notes": ["Relaxed ZnB₁₂O₁₄(OH)₁₀: space group P2_1/c, 94 atoms in the primitive cell, 8.41 Å³ per atom, 2.47 g/cm³", "Neighbours: Zn has 6 O (2 at 2.03, 2 at 2.08 and 2 at 2.11 Å) [ZnO₆ octahedron, angles 81 to 99°]. H1 and H4 have 1 O at 1.05 Å, and face 1 O at 1.42 to 1.47 Å (O–H···O 173 to 174°). H2 has 1 O at 1.00 Å, and faces 1 O at 1.82 Å (O–H···O 163°). H3 and H5 have 1 O at 1.01 Å, and face 1 O at 1.65 to 1.68 Å (O–H···O 172 to 174°). B1, B3 and B4 have 4 O at 1.42 to 1.53 Å. B2, B5 and B6 have 3 O at 1.35 to 1.38 Å. O1 and O2 have 2 B at 1.38 to 1.45 Å (118 to 119° apart) and 1 Zn at 2.03 to 2.11 Å. O3, O5, O8, O10 and O12 have 2 B at 1.35 to 1.47 Å (120 to 122° apart). O4 and O7 have 1 H at 1.05 Å and 2 B at 1.47 to 1.53 Å (B–O–B 123 to 129°). O6 has 1 H at 1.00 Å, 1 B at 1.44 Å and 1 Zn at 2.08 Å (B–O–Zn 125°). O9 and O11 have 1 H at 1.01 Å and 1 B at 1.36 Å.", "The strongest bonds, judged by their lengths, form layers, and the shortest contact between those is H–O at 1.47 Å. Between atoms other than H it is O–O at 2.52 Å.", "DFT ends in this structure both from the starting structure and from a learned potential's guess.", "Formation energy: −2.246 eV per atom, from hcp Zn (space group P6_3/mmc), H₂ molecules, α-rhombohedral B (space group R-3m) and O₂ molecules.", "Magnetism: no moments survive from a start with parallel spins.", "Band gap (LDA): 5.63 eV, direct, at Γ. The valence bands are as high at the zone-boundary point k = (0.5, 0, 0), to within 0.01 eV. Here k is in the reciprocal axes of the conventional cell."]}, "run_times": {"this_calculation": ["The learned potential PET-MAD, first guess at the structure, which DFT may not use (94 atoms): 59 s on 4 vCPUs (AMD EPYC).", "LDA single point, 2 runs (94 atoms, 12 k-points, spin-polarised): 20 to 29 s each on 16 vCPUs.", "LDA relaxation, 3 runs (94 atoms): from 16 s to 44 s (both of those: 12 k-points, 9 steps) on 16 vCPUs, summing to 1.7 min.", "LDA single point with band energies, 2 runs (94 atoms, 12 k-points): 22 s (bands at 27 k-points) and 53 s (bands at 60 k-points) on 16 vCPUs.", "Together these used 64 vCPU-minutes."]}}